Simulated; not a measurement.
{"formula": "Y3Pd2In", "space_group": "P4/mmm", "property": "relaxed structure and formation energy", "method": {"name": "r²SCAN", "program": "dft", "known_error": "On alloys and other crystals with few anions or none in our tests, it missed measured formation enthalpies by 0.05 eV per atom and volumes by 1.5% on average. Its competing phases and elements may have used any of our builds. Put on one zero, their energies agreed within 0.13 meV per atom in nine of ten, but about one magnetic run in fifty ended in another state."}, "notes": ["A learned potential took the relaxation's first steps, and DFT finished it. No distortion of lower symmetry was looked for, except any that an order of spins or orbitals brings, so the crystal may be unstable against one.", "The hull is built from a list of measured and predicted phases of these elements, in the same method. Most of those were relaxed by a learned potential and then loosely by DFT, which in a few left the potential's cell as it was.", "In our tests the cohesive energies of 22 transition metals missed by 0.4 eV per atom on average, and a compound carries its elements' errors in proportion.", "The states at the Fermi level are averaged over about 0.1 eV.", "A label such as Y1 counts that element's sites, in the structure's order.", "The formation energy is relative to hcp Y (ferromagnetic in r²SCAN, unlike the real metal; the moments lower that metal by about 40 meV per Y atom), fcc Pd (ferromagnetic in r²SCAN, unlike the real metal; the moments lower that metal by about 10 meV per Pd atom) and tetragonal In.", "Our list of phases has no other structure of this formula, so none was compared."], "values": {"formation_energy_eV_per_atom": -0.798, "energy_above_hull_meV_per_atom": 40, "cohesive_energy_eV_per_atom": 4.62, "band_gap_eV": 0.0, "states_at_fermi_level_per_eV_per_atom": 0.57, "unenhanced_sommerfeld_coefficient_mJ_per_K2_per_mol_of_atoms": 1.34, "density_g_per_cm3": 7.1, "volume_Å3_per_atom": 23.16, "magnetic_order": "none", "dimensions_of_bonding": 3, "is_polar": false, "nearest_neighbours_Å": {"Y–Pd": 3.01, "Y–In": 3.28}, "neighbours": {"Y1": "8 Pd at 3.06 Å and 6 Y (2 at 3.47 and 4 at 3.52 Å)", "Y2": "4 Pd at 3.01 Å, 4 In at 3.28 Å and 5 Y (1 at 3.47 and 4 at 3.52 Å)", "Pd": "8 Y (4 at 3.01 and 4 at 3.06 Å) and 5 Pd (4 at 3.52 and 1 at 3.56 Å)", "In": "8 Y at 3.28 Å and 4 In at 3.52 Å"}, "shortest_distances_of_other_pairs_Å": {"Pd–In": 3.83}, "lowest_mixture_of_other_formulas": [{"formula": "YPd", "space_group": "Cmcm", "share_of_atoms": 0.564, "formation_energy_eV_per_atom": -0.921, "structure_is_from": "the Materials Project"}, {"formula": "Y11Pd4In9", "space_group": "Cmmm", "share_of_atoms": 0.308, "formation_energy_eV_per_atom": -0.788, "structure_is_by_analogy": true}, {"formula": "Y3In2", "space_group": "I4/mcm", "share_of_atoms": 0.128, "formation_energy_eV_per_atom": -0.592, "structure_is_by_analogy": true}], "energy_above_that_mixture_meV_per_atom": 40}, "structure": {"cell": {"a": 3.521, "c": 11.21}, "sites": [["Y", "1a", 0, 0, 0], ["Y", "2g", 0, 0, 0.3099], ["Pd", "2h", 0.5, 0.5, 0.1586], ["In", "1d", 0.5, 0.5, 0.5]], "relaxed_in": "r²SCAN", "before_relaxation": {"source": "a calculated one from the Alexandria database", "space_group": "P4/mmm", "cell": {"a": 3.556, "c": 11.151}, "sites": [["Y", "1a", 0, 0, 0], ["Y", "2g", 0, 0, 0.3108], ["Pd", "2h", 0.5, 0.5, 0.1602], ["In", "1d", 0.5, 0.5, 0.5]]}}, "notes_on_the_results": {"notes": ["The relaxed crystal is itself among the listed phases, one from Alexandria.", "No lower state came from starting with parallel spins."]}, "run_times": {"relaxation_and_ground_state": ["The learned potential PET-MAD, first guess at the structure, which DFT may not use (6 atoms): 15 s on 4 vCPUs (AMD EPYC).", "r²SCAN single point, 5 runs (6 atoms): from 7 s (64 k-points, spin-polarised) to 16 s (256 k-points, spin-polarised, light settings) on 4 vCPUs (AMD EPYC), summing to 60 s.", "r²SCAN relaxation (6 atoms, 256 k-points, 6 steps): 19 s on 4 vCPUs (AMD EPYC).", "r²SCAN relaxation (6 atoms, 588 k-points, 5 steps): 10 s on 16 vCPUs (AMD EPYC).", "r²SCAN single point with band energies (6 atoms, 324 k-points, bands at 156 k-points): 13 s on 4 vCPUs (AMD EPYC).", "Together these used 9.8 vCPU-minutes."]}}